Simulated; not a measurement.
{"formula": "AgAlGeS4", "space_group": "I-4", "property": "relaxed structure and formation energy", "method": {"name": "r²SCAN", "program": "dft", "known_error": "On compounds other than oxides and halides in our tests, it missed measured formation enthalpies by 0.06 eV per atom and volumes by 1.6% on average. Its competing phases and elements may have used any of our builds. Put on one zero, their energies agreed within 0.13 meV per atom in nine of ten, but about one magnetic run in fifty ended in another state."}, "notes": ["A learned potential took the relaxation's first steps, and DFT finished it. No distortion of lower symmetry was looked for, except any that an order of spins or orbitals brings, so the crystal may be unstable against one.", "The hull is built from a list of measured and predicted phases of these elements, in the same method. Most of those were relaxed by a learned potential and then loosely by DFT, which in a few left the potential's cell as it was.", "In our tests the cohesive energies of 22 transition metals missed by 0.4 eV per atom on average, and a compound carries its elements' errors in proportion.", "The formation energy is relative to fcc Ag, fcc Al, diamond Ge and orthorhombic S₈.", "Our list of phases has no other structure of this formula, so none was compared.", "r²SCAN puts Cu's and Ag's filled d levels too high, so such a compound's gap is typically 0.6 to 1.1 eV too narrow, and can close."], "values": {"formation_energy_eV_per_atom": -0.686, "energy_above_hull_meV_per_atom": 8, "cohesive_energy_eV_per_atom": 3.85, "band_gap_eV": 2.59, "gap_is_direct": false, "least_direct_gap_eV": 2.77, "density_g_per_cm3": 3.5, "volume_Å3_per_atom": 22.73, "magnetic_order": "none", "dimensions_of_bonding": 3, "is_polar": false, "nearest_neighbours_Å": {"Ge–S": 2.23, "Al–S": 2.26, "Ag–S": 2.55}, "neighbours": {"Ag": "4 S at 2.55 Å [AgS₄ tetrahedron, angles 105 to 119°]", "Al": "4 S at 2.26 Å [AlS₄ tetrahedron]", "Ge": "4 S at 2.23 Å [GeS₄ tetrahedron, angles 105 to 119°]", "S": "1 Ge at 2.23 Å, 1 Al at 2.26 Å (Ge–S–Al 113°) and 1 Ag at 2.55 Å"}, "shortest_distances_of_other_pairs_Å": {"Ag–Ge": 3.75, "Al–Ge": 3.75}, "lowest_mixture_of_other_formulas": [{"formula": "AgAlS2", "space_group": "I-42d", "share_of_atoms": 0.571, "formation_energy_eV_per_atom": -0.913, "structure_is_from": "the Materials Project"}, {"formula": "GeS2", "space_group": "P2_1/c", "share_of_atoms": 0.429, "formation_energy_eV_per_atom": -0.402, "structure_is_from": "the Materials Project"}], "energy_above_that_mixture_meV_per_atom": 8}, "structure": {"cell": {"a": 5.74, "c": 9.655}, "sites": [["Ag", "2a", 0, 0, 0], ["Al", "2b", 0, 0, 0.5], ["Ge", "2c", 0, 0.5, 0.25], ["S", "8g", 0.2149, 0.2435, 0.3668]], "relaxed_in": "r²SCAN", "before_relaxation": {"source": "a calculated one from the Alexandria database", "space_group": "I-4", "cell": {"a": 5.759, "c": 9.815}, "sites": [["Ag", "2a", 0, 0, 0], ["Al", "2b", 0, 0, 0.5], ["Ge", "2c", 0, 0.5, 0.25], ["S", "8g", 0.216, 0.2423, 0.3669]]}}, "notes_on_the_results": {"notes": ["Through its 4 S, Ag shares corners with 4 Al and 4 Ge. Through its 4 S, Al shares corners with 4 Ag and 4 Ge. Through its 4 S, Ge shares corners with 4 Ag and 4 Al.", "The relaxed crystal is itself among the listed phases, one from Alexandria.", "No moments survive from a start with parallel spins.", "The band gap is indirect, from a point near k = (0.64, 0.06, 0) to the zone-boundary point k = (0.5, 0.5, 0). The least direct gap lies at a point near k = (0.05, 0.25, 1). Here k is in the reciprocal axes of the conventional cell."]}, "run_times": {"relaxation_and_ground_state": ["The learned potential PET-MAD, first guess at the structure, which DFT may not use (7 atoms): 9 s on 4 vCPUs (Intel Xeon).", "r²SCAN single point, 2 runs (7 atoms): 11 s (4×4×4 k-mesh, spin-polarised) and 15 s (245 k-points) on 4 vCPUs (AMD EPYC).", "r²SCAN relaxation (7 atoms, 4×4×4 k-mesh, 5 steps): 13 s on 4 vCPUs (AMD EPYC).", "r²SCAN single point with band energies, 3 runs (7 atoms, 4×4×4 k-mesh): from 14 s (bands at 30 k-points) to 17 s (bands at 63 k-points) on 4 vCPUs (AMD EPYC), summing to 46 s.", "Together these used 6.3 vCPU-minutes."]}}